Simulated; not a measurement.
{"formula": "Cs2TlMgCl5", "space_group": "Immm", "property": "effective masses", "method": {"name": "r²SCAN+rVV10 without spin–orbit coupling or phonons, as the bare bands' conductivity masses, averaged over each edge's carriers at 300 K", "program": "The DFT code and BoltzTraP2 26.3.1", "known_error": "Without spin–orbit coupling, masses in compounds of Tl, Pb, Bi, Po or At can be far off, and in our tests on two lead chalcogenides were about four times the measured ones or more."}, "notes": ["A carrier's mass is the harmonic mean over directions.", "The distance to the next band is the least at one k-point, among the states within 0.1 eV of the edge.", "Spin–orbit coupling on its heavy atoms can change the masses markedly.", "Coordinates of k are in the reciprocal axes of the conventional cell.", "The remaining notes are on the crystal's structure and ground state.", "Without spin–orbit coupling, the gap in r²SCAN+rVV10 of a halide of Tl or Pb is typically about 10% too narrow.", "With spin–orbit coupling a gap in r²SCAN+rVV10 is usually too narrow, so it needn't be nearer the real one than the gap without."], "caution": "Some of these results are doubtful; see the notes after them.", "values": {"electron_mass_mₑ": 1.2, "electron_masses_by_direction_mₑ": {"along a": 0.89, "along b": 1.4, "along c": 1.6}, "electron_density_of_states_mass_mₑ": 1.1, "effective_density_of_conduction_states_at_300_K_per_cm3": 3.1e+19, "conduction_bottom_at": "zone-boundary point k = (0, 0, 1)", "distance_to_the_next_conduction_band_eV": 1.06, "hole_mass_mₑ": 2.2, "hole_masses_by_direction_mₑ": {"along b": 0.89, "along a": 5.1, "along c": 16}, "hole_density_of_states_mass_mₑ": 4.0, "effective_density_of_valence_states_at_300_K_per_cm3": 2e+20, "valence_top_at": "Γ", "distance_to_the_next_valence_band_eV": 0.04}, "structure": {"cell": {"a": 4.892, "b": 7.265, "c": 16.022}, "sites": [["Cs", "4i", 0, 0, 0.2896], ["Tl", "2b", 0, 0.5, 0.5], ["Mg", "2d", 0.5, 0, 0.5], ["Cl", "2c", 0.5, 0.5, 0], ["Cl", "8l", 0, 0.2512, 0.11]], "relaxed_in": "r²SCAN+rVV10", "starting_structure": "a calculated one from the Alexandria database"}, "ground_state": {"method": "r²SCAN+rVV10", "program": "dft", "energy_above_hull_meV_per_atom": 67, "magnetic_order": "none"}, "notes_on_the_results": {"notes": ["HSE06 puts the valence top at zone-boundary point k = (0, 0.5, 0.5), so the holes' masses may differ from these."]}, "run_times": {"this_property": ["r²SCAN+rVV10 single point with band energies (9 atoms, 48 k-points, bands at 40 k-points): 13 s on 4 vCPUs (Intel Xeon).", "r²SCAN+rVV10 single point with band energies, 4 runs (9 atoms, 48 k-points): from 15 s (bands at 250 k-points) to 39 s (bands at 320 k-points) on 16 vCPUs (Intel Xeon), summing to 97 s.", "BoltzTraP2, band interpolation and Boltzmann transport (9 atoms, 6 bands, 509 irreducible k-points): 5 s on 4 vCPUs (AMD EPYC).", "Together these used 27 vCPU-minutes."]}}